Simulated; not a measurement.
{"formula": "KLuBeTe3", "space_group": "Cmcm", "property": "orbital make-up of the electronic states", "method": {"name": "r²SCAN+rVV10, with Löwdin's projections of the states", "program": "our DFT code", "known_error": "In our tests on 61 crystals, our DFT code and VASP agreed within 0.05 eV on a centre and 1 point on a share nine times in ten, but another choice of orbitals often changes a share by 10 to 60% of itself, and typically moves a centre by 0.1 eV, or by 0.3 for an early metal's d and 0.7 for a metal's p."}, "notes": ["Our DFT code projects the states on free atoms' orbitals, made orthogonal by Löwdin's method, and our own script averages over energy, so counts and shares are approximate.", "A shell's centre is the mean energy of the middle 80% of its filled states, over all its element's atoms, and its marks are the means around their 10% and 90% points. Its count includes its share of the bonds, so a formally empty shell has one too.", "Energies are from the valence-band top, and states are counted down to −12 eV, or −17 for K 3p, Lu 5d, Te 5s and Te 5p. A shell may have gaps between its marks, so its centre is a mean and needn't be a level. Weight in a distant band can pull a mark far out, and the centre too.", "The shares of the highest filled and the lowest empty state are means over any states that are degenerate with them. Those within 0.3 eV can differ, since a flatter band nearby can outweigh that state.", "The rest of the states lies in shells that aren't named, such as most elements' outer s, or in no orbital, as between the atoms. Most metals' empty p shells aren't projected on, so their neighbours' counts and shares take in part of that weight.", "The d shell of Lu is wide enough to take in part of the neighbours' states, so its weight in the filled states can be too high.", "r²SCAN puts Lu's filled 4f levels too high, so their centre is too shallow.", "These states are calculated without spin–orbit coupling, which would split Lu 4f and Te 5p.", "The remaining notes are on the crystal's structure and ground state.", "The gap in r²SCAN+rVV10 is typically 20 to 30% too narrow, by our tests.", "With spin–orbit coupling a gap in r²SCAN+rVV10 is usually too narrow, so it needn't be nearer the real one than the gap without."], "values": {"filled_shells": {"K 3p": {"electrons_per_atom": 6.0, "centre_eV": -14.16, "lower_mark_eV": -14.2, "upper_mark_eV": -14.1}, "Lu 5d": {"electrons_per_atom": 1.9, "centre_eV": null, "lower_mark_eV": null, "upper_mark_eV": -1.3}, "Lu 4f": {"electrons_per_atom": 14.0, "centre_eV": -5.05, "lower_mark_eV": -5.1, "upper_mark_eV": -5.0}, "Te 5s": {"electrons_per_atom": 1.7, "centre_eV": -10.73, "lower_mark_eV": -11.5, "upper_mark_eV": -8.1}, "Te 5p": {"electrons_per_atom": 4.6, "centre_eV": -2.23, "lower_mark_eV": -4.1, "upper_mark_eV": -0.9}}, "shares_within_0.3_eV_of_the_valence_band_top_percent": {"Te 5p": 95, "Lu 5d": 2, "Lu 4f": 1, "the rest": 2}, "shares_within_0.3_eV_of_the_conduction_band_bottom_percent": {"Lu 5d": 61, "Te 5p": 9, "Te 5s": 1, "the rest": 29}, "shares_of_the_highest_filled_state_percent": {"Te 5p": 98, "Lu 4f": 1, "the rest": 1}, "shares_of_the_lowest_empty_state_percent": {"Lu 5d": 62, "Te 5p": 7, "Te 5s": 1, "the rest": 31}}, "structure": {"cell": {"a": 4.208, "b": 15.371, "c": 11.331}, "sites": [["K", "4c", 0, 0.2547, 0.25], ["Lu", "4a", 0, 0, 0], ["Be", "4c", 0, 0.5383, 0.25], ["Te", "4c", 0, 0.9379, 0.25], ["Te", "8f", 0, 0.3716, 0.5701]], "relaxed_in": "r²SCAN+rVV10", "starting_structure": "a calculated one from the Open Quantum Materials Database"}, "ground_state": {"method": "r²SCAN+rVV10", "program": "our DFT code", "energy_above_hull_meV_per_atom": 42, "magnetic_order": "none"}, "notes_on_the_results": {"notes": ["Part of Lu 5d lies far down, among the s bands, which pull its lower mark down to −10.5 eV, and can pull its centre too, which comes out at −3.29 eV, so neither is given as a value.", "The highest energy at which K 3p holds most of the states is −14.08 eV, and the next band begins 2.15 eV above that."]}, "run_times": {"this_property": ["Our DFT code, r²SCAN+rVV10 single point with density of states (12 atoms, 108 k-points, 980-point k-mesh for the density of states): 73 s on 16 vCPUs (Intel Xeon)."]}}